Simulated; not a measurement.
{"formula": "Ca(SCN)2", "space_group": "C2/c", "property": "point defect", "of": {"defect": "La on Ca's site"}, "method": {"name": "HSE06 supercell at one k-point, with the atoms held where r²SCAN left them after a search in PBEsol, and corrected for its size", "program": "VASP 6.6.1, with our DFT code for the band gap and the permittivities, and pydefect 0.10.1 for the correction"}, "notes": ["Charges from +1 to −3 were calculated, in a supercell of 56 atoms whose images lie 10.1 Å apart. There, at one mean-value k-point, away from Γ, VASP relaxed 19 defect structures with PBEsol, and then, with r²SCAN, the best at each charge that the defect held. A relaxation stops, often at its first step in the second functional, once it is predicted to gain under 4 meV more in the first or 8 meV in the second, and that gain is counted. One that runs out of steps may have up to 50 meV left. The size correction (after Kumagai and Oba) uses a static permittivity of 5.7 to 8.6 by axis.", "VASP then ran HSE06 on four of the defect's structures and on the perfect cell, with the atoms held. Those are the states that were stable in r²SCAN or might become so, with any other spin that lay lowest in PBEsol but that neither of the two could hold, and the hybrid hasn't tested any other charge. The valence-band top is the perfect cell's highest level, moved by r²SCAN's step from its k-point to the true top, and the gap of 4.6 eV is HSE06's by our DFT code.", "This La has its usual valence at a charge of +1, so at −1 the last electrons may be trapped on the host's atoms beside it. Only the nearest neighbours are listed, so longer bonds may be left out.", "The remaining notes are on the crystal's structure and ground state.", "The gap in r²SCAN is typically 20 to 30% too narrow, by our tests."], "caution": "Some of these results are doubtful; see the notes after them.", "structure": {"cell": {"a": 9.754, "b": 6.404, "c": 7.761, "beta": 90.29}, "sites": [["Ca", "4e", 0, 0.0883, 0.25], ["C", "8f", 0.1162, 0.3599, 0.8979], ["N", "8f", 0.0566, 0.2128, 0.95], ["S", "8f", 0.2006, 0.4426, 0.3233]], "relaxed_in": "r²SCAN", "starting_structure": "a measured one from the Crystallography Open Database"}, "values": {"host_band_gap_eV": 4.6, "stable_charges": [1, -1], "transition_levels": [{"charges": "+1/-1", "above_valence_band_eV": 3.48, "below_conduction_band_eV": 1.12}]}, "ground_state": {"method": "r²SCAN", "program": "our DFT code", "energy_above_hull_meV_per_atom": 193, "magnetic_order": "none"}, "notes_on_the_results": {"notes": ["As the Fermi level rises through the gap, the defect's charge goes from +1 to −1. (+1/−1) lies 3.48 eV above the valence-band top and 1.12 eV below the conduction-band bottom. It takes more than one electron at once (negative U), and there the charge 0 lies 0.17 eV higher.", "Counting from the valence-band top, the study from r²SCAN's energies, in the same gap, has (+1/−1) at 3.41 eV.", "At a charge of +1, it has 4 N at 2.54 to 2.59 Å and 4 S at 3.07 to 3.12 Å, where Ca had 4 N at 2.53 Å and 4 S at 3.05 to 3.12 Å. At a charge of −1, it has 1 C at 2.39 Å, 4 N at 2.42 to 2.78 Å and 3 S at 2.96 to 3.20 Å, where Ca had 4 N at 2.53 Å and 4 S at 3.05 to 3.12 Å (of which 1 S is now 3.42 Å away), and lies 0.4 Å off the site.", "At a charge of −2, HSE06 leaves a force of 0.7 eV/Å, net of any in the perfect cell, on an atom of a localised state that misses being stable by 0.43 eV, so that state might gain up to some tenths of an eV by relaxing.", "Where La has a partly filled d or f shell, its levels are less sure, since its structures and spins come from semilocal functionals, and a hybrid too can misplace such a shell. At a charge of −1 the extra electrons spread widely from each of the search's usual starting structures that settled in PBEsol, whose conduction band lies too low. So four distorted starting structures were relaxed again at a k-point where that band lies 0.19 eV higher. The lowest structure that kept those electrons localised was relaxed in r²SCAN at the usual k-point, and kept them there too.", "HSE06 often makes so wide a gap too narrow, by a few tenths of an eV or, in the widest, by over 2 eV, so levels may lie further from one edge or both than is given, and one just inside the true gap may be missed."], "on_the_method": {"known_error": "Twenty donors' levels were 0.13 eV from measured ones on average, but the eight deeper than 0.1 eV were 0.3 off and the worst 1.2."}}, "run_times": {"this_property": ["Our DFT code, r²SCAN single point (14 atoms, 48 k-points): 9 s on 4 vCPUs (Intel Xeon Platinum 8488C).", "Our DFT code, HSE06 single point with band energies (14 atoms, 24 k-points, bands at 7 k-points): 73 s on 16 vCPUs (AMD EPYC).", "Our DFT code, r²SCAN single point with band energies (14 atoms, 75 k-points, bands at 4 k-points): 12 s on 4 vCPUs (AMD EPYC).", "Our DFT code, r²SCAN DFPT Γ-point phonons, permittivity and Born charges with their ground state (14 atoms, 48 k-points, further k-points of its own for the field's response): 26 s on 16 vCPUs (AMD EPYC).", "pydefect, finite-size charge corrections, 23 runs: 2 to 3 s each on 4 vCPUs, summing to 55 s.", "Its runs, timed or not, include those on the perfect crystal, and the semilocal search for the defect's structures."]}}